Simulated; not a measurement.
{"material": "Rh(111) on Mg-ended KMgF₃(001) (cubic perovskite structure)", "family": "metal films on oxides and halides", "design": {"metal": "Rh(111)", "substrate": "KMgF3(001):Mg"}, "interface": "Rh(111) on Mg-ended KMgF₃(001) (cubic perovskite structure)", "metal_structure": "fcc", "model": "A clean film on a clean face, at 0 K. It is strained to a common cell with at least six of its atoms to a layer, and never to a smaller one or a multiple of that, even where the two lattices match, so it usually meets the face at many different sites. The work of adhesion is the work to part them, or twice the metal's surface energy if that is less. The contact angle follows from it by the Young–Dupré equation.", "method": "r²SCAN+rVV10 with PAW at 450 eV, in the DFT code. The learned potential PET-MAD searched for the face's reconstruction and the film's placing, and DFT relaxed the lowest that it found, with the ceramic's lower half held and the film's outer layers rigid. There is no dipole correction. Each material's crystal and surface energy, and an insulator's band edges, were calculated once beforehand, and aren't among this design's timed runs.", "check_against_measurements": {"summary": "The work of adhesion was compared with published wetting, mostly read at second hand (Harding 1970, Ogino 1973, Li 1992, Gladkikh 2015, and others). Nearly all is of liquid drops, whose works were divided by 0.78, the median ratio of the liquids' measured tensions to the calculated surface energies. On 46 pairs, changes were 0.73 J/m² off, against 0.84 for predicting none, but changes of substrate alone were no better than predicting none, and Fe, Co and Ni on silica came out about 1 J/m² too low. So the least change is supported only for a change of metal. A single contact angle, fitted to all pairs, does better, at 0.60. Pairs that reacted in the laboratory were left out, though some are allowed here, such as Ti on MgO. The angle was not scored, and the height and the barrier are unchecked. Three pairs that were found later, on Y₂O₃ and BaTiO₃, were missed by 0.4 to 0.6 J/m², and leave those figures nearly as they are. Only 16 of the listed crystals were compared, so the rest are unchecked, as are films of Sb, Bi and compounds.", "properties": {"work of adhesion": {"bar": "missed, with an error in a change of 0.73 J/m² where at most 0.45 was allowed, and 73% of signs right where 80% were needed", "least_change_taken_as_resolved": "0.8 J/m²"}}, "failed": {"a work of adhesion's change between two substrates": "an error in a change of 0.68 J/m², against a bar of 0.45 and 0.60 for predicting no change"}}, "known_limit": "The work to part is the strained film's, while the metal's surface energy is the unstrained one. The contact angle, the cap on the work of adhesion and any interface energy therefore mix the two, and may be biased where the strain changes the film's area by over 5%, as it does in this cell. The size of that bias wasn't calculated.", "warnings": ["This face's ending names its highest atoms, or an ionic crystal's highest cation, which needn't make up its whole outer plane."], "work_of_adhesion_J_per_m2": 0.63, "work_to_part_J_per_m2": 0.63, "work_to_part_before_sides_relax_J_per_m2": 0.69, "work_to_part_by_PET_MAD_J_per_m2": 0.36, "contact_angle_degrees": 140, "metal_surface_energy_J_per_m2": 2.67, "ceramic_surface_energy_mean_of_both_faces_J_per_m2": 0.71, "first_layer_above_highest_ceramic_atom_angstrom": 2.53, "first_layer_to_nearest_ceramic_atom": {"Rh–K": {"least_angstrom": 4.71, "mean_angstrom": 4.95}, "Rh–F": {"least_angstrom": 2.49, "mean_angstrom": 2.93}, "Rh–Mg": {"least_angstrom": 2.85, "mean_angstrom": 3.19}}, "in_the_top_angstrom_of_a_cell_of_the_bare_face": "2 F and 1 Mg", "area_angstrom2": 78.5, "film_principal_strains": [0.0459, 0.0064], "angle_as_laid_between_film_shortest_in_plane_bond_and_face_shortest_repeat_degrees": 14.0, "k_mesh": [5, 2, 1], "electron_barrier_with_HSE06_edges_eV": 4.82, "ceramic_HSE06_gap_on_its_mesh_eV": 9.72, "barrier_range_over_the_middle_atoms_eV": 0.17, "barrier_definition": "The bulk's HSE06 conduction edge, lined up on the electrostatic potential at the slab's middle atoms, less the slab's r²SCAN+rVV10 Fermi level. The range is the span of those atoms' line-ups. That span is between single sites of a thin, relaxed slab, and isn't the mean's error. In 173 test designs the innermost atoms alone moved the mean by at most about 0.25 eV.", "bulk_HSE06_and_r2SCAN_edges_seconds_on_16_CPUs": 21, "crystals": ["KMgF₃ is indexed in Pm-3m, with a = 3.962 Å, as DFT relaxed it. It started from the Crystallography Open Database's entry 9006966, which PET-MAD relaxed first."], "structure_relaxed_by_PET_MAD": {"cell_angstrom": [[3.962, 3.962, 0.0], [-11.886, 7.924, 0.0], [0.0, 0.0, 30.091]], "elements": ["K", "K", "K", "K", "K", "F", "F", "F", "F", "F", "Mg", "Mg", "Mg", "Mg", "Mg", "F", "F", "F", "F", "F", "F", "F", "F", "F", "F", "K", "K", "K", "K", "K", "F", "F", "F", "F", "F", "Mg", "Mg", "Mg", "Mg", "Mg", "F", "F", "F", "F", "F", "F", "F", "F", "F", "F", "K", "K", "K", "K", "K", "F", "F", "F", "F", "F", "Mg", "Mg", "Mg", "Mg", "Mg", "F", "F", "F", "F", "F", "F", "F", "F", "F", "F", "Rh", "Rh", "Rh", "Rh", "Rh", "Rh", "Rh", "Rh", "Rh", "Rh", "Rh", "Rh", "Rh", "Rh", "Rh", "Rh", "Rh", "Rh", "Rh", "Rh", "Rh", "Rh", "Rh", "Rh", "Rh", "Rh", "Rh", "Rh", "Rh", "Rh", "Rh", "Rh", "Rh", "Rh", "Rh", "Rh", "Rh", "Rh", "Rh", "Rh", "Rh", "Rh", "Rh", "Rh", "Rh", "Rh", "Rh", "Rh"], "positions_angstrom": [[-7.924, 7.924, 5.567], [-3.962, 3.962, 5.567], [-3.962, 7.924, 5.567], [-11.886, 7.924, 5.567], [0.0, 3.962, 5.567], [-5.943, 9.905, 5.5], [-1.981, 5.943, 5.5], [-5.943, 5.943, 5.5], [1.981, 1.981, 5.5], [-1.981, 1.981, 5.5], [-5.943, 9.906, 7.466], [-1.981, 5.943, 7.466], [-5.943, 5.943, 7.466], [1.981, 1.981, 7.466], [-1.981, 1.981, 7.466], [-7.924, 9.905, 7.494], [-3.962, 5.943, 7.494], [-7.924, 5.943, 7.494], [0.0, 1.981, 7.494], [0.0, 5.943, 7.494], [-5.943, 7.924, 7.494], [-1.981, 3.962, 7.494], [-5.943, 3.962, 7.494], [-9.905, 7.924, 7.494], [1.981, 3.962, 7.494], [-7.924, 7.924, 9.465], [-3.962, 3.962, 9.465], [-3.962, 7.924, 9.465], [0.0, 0.0, 9.465], [0.0, 3.962, 9.465], [-5.943, 9.905, 9.465], [-1.981, 5.943, 9.465], [-5.943, 5.943, 9.465], [1.981, 1.981, 9.465], [-1.981, 1.981, 9.465], [-5.94, 9.903, 11.453], [-1.981, 5.945, 11.444], [-5.946, 5.948, 11.448], [1.979, 1.984, 11.452], [-1.975, 1.976, 11.448], [-7.924, 9.905, 11.486], [-3.966, 5.945, 11.467], [-7.925, 5.945, 11.458], [0.003, 1.978, 11.453], [0.006, 5.942, 11.47], [-5.946, 7.926, 11.46], [-1.98, 3.958, 11.473], [-5.945, 3.968, 11.467], [-9.906, 7.925, 11.486], [1.982, 3.959, 11.456], [-7.928, 7.926, 13.464], [-3.96, 3.962, 13.457], [-3.956, 7.92, 13.46], [0.008, -0.011, 13.459], [-0.004, 3.964, 13.452], [-5.908, 9.873, 13.463], [-1.984, 5.954, 13.428], [-5.98, 5.98, 13.461], [1.939, 2.021, 13.467], [-1.928, 1.928, 13.458], [-5.952, 9.916, 15.427], [-1.976, 5.939, 15.381], [-5.937, 5.944, 15.411], [1.992, 1.971, 15.428], [-1.979, 1.984, 15.409], [-7.928, 9.868, 15.391], [-3.963, 5.947, 15.401], [-7.928, 6.0, 15.553], [0.015, 2.005, 15.585], [0.009, 5.908, 15.377], [-5.936, 7.939, 15.554], [-1.986, 3.953, 15.367], [-5.95, 3.967, 15.412], [-9.948, 7.922, 15.396], [2.046, 3.961, 15.578], [0.382, 1.86, 18.115], [-6.866, 11.118, 18.144], [-2.257, 2.538, 18.22], [2.368, 3.842, 18.108], [-8.836, 9.131, 18.157], [-5.528, 5.81, 18.236], [-0.913, 7.143, 18.175], [-0.27, 4.522, 18.164], [-8.163, 6.464, 18.12], [-3.553, 7.793, 18.169], [-2.902, 5.151, 18.188], [-6.195, 8.432, 18.129], [0.856, 3.377, 20.254], [-10.369, 8.68, 20.244], [-1.773, 4.058, 20.292], [-1.13, 1.394, 20.276], [-8.39, 10.653, 20.244], [-5.076, 7.354, 20.287], [-4.425, 4.693, 20.319], [0.186, 6.018, 20.282], [-7.726, 7.989, 20.266], [-7.076, 5.358, 20.278], [-2.448, 6.685, 20.275], [-5.754, 9.982, 20.24], [1.315, 4.905, 22.403], [1.976, 2.264, 22.403], [-1.326, 5.566, 22.403], [-0.666, 2.924, 22.403], [-0.005, 0.283, 22.403], [-4.628, 8.868, 22.403], [-3.967, 6.226, 22.403], [-3.307, 3.585, 22.403], [-7.269, 9.528, 22.403], [-6.609, 6.886, 22.403], [-5.948, 4.245, 22.403], [-9.25, 7.547, 22.403], [0.435, 1.824, 24.59], [-6.829, 11.069, 24.59], [-2.206, 2.484, 24.59], [2.416, 3.805, 24.59], [-8.81, 9.088, 24.59], [-5.508, 5.786, 24.59], [-0.886, 7.107, 24.59], [-0.225, 4.465, 24.59], [-8.15, 6.446, 24.59], [-3.527, 7.767, 24.59], [-2.867, 5.126, 24.59], [-6.169, 8.427, 24.59]]}, "structure_relaxed_by_DFT": {"cell_angstrom": [[3.962, 3.962, 0.0], [-11.886, 7.924, 0.0], [0.0, 0.0, 30.091]], "elements": ["K", "K", "K", "K", "K", "F", "F", "F", "F", "F", "Mg", "Mg", "Mg", "Mg", "Mg", "F", "F", "F", "F", "F", "F", "F", "F", "F", "F", "K", "K", "K", "K", "K", "F", "F", "F", "F", "F", "Mg", "Mg", "Mg", "Mg", "Mg", "F", "F", "F", "F", "F", "F", "F", "F", "F", "F", "K", "K", "K", "K", "K", "F", "F", "F", "F", "F", "Mg", "Mg", "Mg", "Mg", "Mg", "F", "F", "F", "F", "F", "F", "F", "F", "F", "F", "Rh", "Rh", "Rh", "Rh", "Rh", "Rh", "Rh", "Rh", "Rh", "Rh", "Rh", "Rh", "Rh", "Rh", "Rh", "Rh", "Rh", "Rh", "Rh", "Rh", "Rh", "Rh", "Rh", "Rh", "Rh", "Rh", "Rh", "Rh", "Rh", "Rh", "Rh", "Rh", "Rh", "Rh", "Rh", "Rh", "Rh", "Rh", "Rh", "Rh", "Rh", "Rh", "Rh", "Rh", "Rh", "Rh", "Rh", "Rh"], "positions_angstrom": [[-7.924, 7.924, 5.567], [-3.962, 3.962, 5.567], [-3.962, 7.924, 5.567], [-11.886, 7.924, 5.567], [0.0, 3.962, 5.567], [-5.943, 9.905, 5.5], [-1.981, 5.943, 5.5], [-5.943, 5.943, 5.5], [1.981, 1.981, 5.5], [-1.981, 1.981, 5.5], [-5.943, 9.906, 7.466], [-1.981, 5.943, 7.466], [-5.943, 5.943, 7.466], [1.981, 1.981, 7.466], [-1.981, 1.981, 7.466], [-7.924, 9.905, 7.494], [-3.962, 5.943, 7.494], [-7.924, 5.943, 7.494], [0.0, 1.981, 7.494], [0.0, 5.943, 7.494], [-5.943, 7.924, 7.494], [-1.981, 3.962, 7.494], [-5.943, 3.962, 7.494], [-9.905, 7.924, 7.494], [1.981, 3.962, 7.494], [-7.924, 7.924, 9.465], [-3.962, 3.962, 9.465], [-3.962, 7.924, 9.465], [0.0, 0.0, 9.465], [0.0, 3.962, 9.465], [-5.943, 9.905, 9.465], [-1.981, 5.943, 9.465], [-5.943, 5.943, 9.465], [1.981, 1.981, 9.465], [-1.981, 1.981, 9.465], [-5.938, 9.904, 11.443], [-1.98, 5.946, 11.438], [-5.947, 5.949, 11.443], [1.978, 1.988, 11.445], [-1.974, 1.976, 11.445], [-7.924, 9.908, 11.49], [-3.967, 5.946, 11.469], [-7.924, 5.948, 11.448], [0.002, 1.98, 11.45], [0.009, 5.942, 11.471], [-5.945, 7.928, 11.453], [-1.978, 3.957, 11.475], [-5.944, 3.97, 11.464], [-9.905, 7.929, 11.488], [1.985, 3.962, 11.448], [-7.924, 7.93, 13.454], [-3.962, 3.966, 13.455], [-3.956, 7.923, 13.454], [0.008, -0.004, 13.449], [-0.006, 3.972, 13.448], [-5.892, 9.873, 13.439], [-1.976, 5.956, 13.406], [-5.996, 5.991, 13.448], [1.928, 2.044, 13.45], [-1.914, 1.915, 13.455], [-5.955, 9.93, 15.388], [-1.977, 5.944, 15.352], [-5.935, 5.953, 15.402], [2.004, 1.974, 15.399], [-1.976, 1.993, 15.409], [-7.925, 9.881, 15.351], [-3.958, 5.948, 15.363], [-7.935, 6.028, 15.57], [0.032, 2.005, 15.608], [0.008, 5.912, 15.369], [-5.934, 7.96, 15.544], [-1.974, 3.961, 15.346], [-5.958, 3.967, 15.386], [-9.947, 7.931, 15.359], [2.064, 3.961, 15.614], [0.372, 1.856, 18.091], [-6.864, 11.109, 18.133], [-2.264, 2.543, 18.206], [2.371, 3.844, 18.087], [-8.83, 9.116, 18.147], [-5.528, 5.808, 18.221], [-0.91, 7.15, 18.157], [-0.273, 4.511, 18.146], [-8.161, 6.461, 18.097], [-3.552, 7.786, 18.148], [-2.915, 5.147, 18.17], [-6.195, 8.421, 18.109], [0.857, 3.372, 20.249], [-10.371, 8.676, 20.245], [-1.772, 4.055, 20.29], [-1.13, 1.392, 20.264], [-8.397, 10.647, 20.247], [-5.078, 7.353, 20.284], [-4.425, 4.689, 20.312], [0.182, 6.008, 20.282], [-7.725, 7.988, 20.264], [-7.078, 5.356, 20.276], [-2.447, 6.681, 20.271], [-5.754, 9.981, 20.236], [1.314, 4.904, 22.373], [1.974, 2.263, 22.373], [-1.328, 5.565, 22.373], [-0.667, 2.923, 22.373], [-0.007, 0.282, 22.373], [-4.629, 8.866, 22.373], [-3.969, 6.225, 22.373], [-3.309, 3.584, 22.373], [-7.271, 9.527, 22.373], [-6.61, 6.885, 22.373], [-5.95, 4.244, 22.373], [-9.252, 7.546, 22.373], [0.433, 1.823, 24.56], [-6.831, 11.068, 24.56], [-2.208, 2.483, 24.56], [2.414, 3.804, 24.56], [-8.812, 9.087, 24.56], [-5.51, 5.785, 24.56], [-0.887, 7.106, 24.56], [-0.227, 4.464, 24.56], [-8.151, 6.445, 24.56], [-3.529, 7.766, 24.56], [-2.868, 5.124, 24.56], [-6.17, 8.426, 24.56]]}, "run_times": ["search of a film's placings with PET-MAD (123 atoms): 43 s on 16 vCPUs (AMD EPYC).", "r²SCAN+rVV10 relaxation of a slab, 5 runs (48 to 123 atoms): 80 to 299 s each on 16 vCPUs (Intel Xeon).", "r²SCAN+rVV10 levels of a slab (123 atoms): 91 s on 16 vCPUs (AMD EPYC)."]}